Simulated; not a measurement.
{"formula": "Ca6Sn2NF", "space_group": "Fm-3m", "property": "elastic stiffness", "method": {"name": "r²SCAN, from the stresses under strains of about 1% with the atoms relaxed, at 0 K", "program": "dft", "known_error": "In our tests of r²SCAN on semiconductors and insulators without moments, the bulk modulus was typically 6% from the measured one (167 crystals), and the shear modulus 4%, mostly too high (57)."}, "notes": ["The constants are the independent ones, in Voigt's notation.", "The first three moduli are a polycrystal's, as Hill's means of Reuss's and Voigt's bounds, and they give the sound speeds and the Debye temperature. The hydrostatic bulk modulus is a single crystal's, in the limit of zero pressure. The minimum conductivity is Cahill's estimate of what vibrations alone would carry in the same solid fully disordered, at high temperature, and isn't the crystal's.", "An elastically stable crystal can still have unstable vibrations.", "The values leave out spin–orbit coupling.", "The remaining notes are on the crystal's structure and ground state.", "With spin–orbit coupling a gap in r²SCAN is usually too narrow, so it needn't be nearer the real one than the gap without."], "caution": "The crystal's structure or ground state is in some doubt; see the notes after the results.", "structure": {"cell": {"a": 9.78}, "sites": [["Ca", "24e", 0.241, 0, 0], ["Sn", "8c", 0.25, 0.25, 0.25], ["N", "4a", 0, 0, 0], ["F", "4b", 0.5, 0.5, 0.5]], "relaxed_in": "r²SCAN", "starting_structure": "a calculated one from the Materials Project"}, "values": {"bulk_modulus_GPa": 50.5, "shear_modulus_GPa": 42.8, "young_modulus_GPa": 100, "poisson_ratio": 0.17, "elastically_stable": true, "elastic_constants_GPa": {"C11": 102, "C12": 24.7, "C44": 45.8}, "density_g_per_cm3": 3.63, "hydrostatic_bulk_modulus_GPa": 50.5, "bulk_modulus_bounds_GPa": [50.5, 50.5], "shear_modulus_bounds_GPa": [42.6, 43.0], "universal_anisotropy_index": 0.04, "bulk_over_shear_modulus": 1.18, "young_moduli_along_x_y_z_GPa": [92.5, 92.5, 92.5], "linear_compressibilities_along_x_y_z_per_TPa": [6.6, 6.6, 6.6], "longitudinal_sound_speed_km_per_s": 5.44, "transverse_sound_speed_km_per_s": 3.44, "mean_sound_speed_km_per_s": 3.78, "debye_temperature_K": 394, "minimum_lattice_thermal_conductivity_W_per_m_K": 0.84}, "ground_state": {"method": "r²SCAN", "program": "dft", "energy_above_hull_meV_per_atom": 0, "magnetic_order": "none"}, "notes_on_the_results": {"notes": ["The remaining notes are on the crystal's structure and ground state.", "In r²SCAN, a gap as narrow as this crystal's is often half the real one, or less."]}, "run_times": {"this_property": ["r²SCAN relaxation in a fixed cell for the elastic constants, 2 runs (10 atoms, 10×10×10 k-mesh): 78 s (4 steps) and 86 s (6 steps) on 16 vCPUs (AMD EPYC)."]}}